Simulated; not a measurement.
{"formula": "Ti2CuAg", "space_group": "P4mm", "property": "relaxed structure and formation energy", "method": {"name": "r²SCAN", "program": "dft", "known_error": "On alloys and other crystals with few anions or none in our tests, it missed measured formation enthalpies by 0.05 eV per atom and volumes by 1.5% on average. Its competing phases and elements may have used any of our builds. Put on one zero, their energies agreed within 0.13 meV per atom in nine of ten, but about one magnetic run in fifty ended in another state."}, "notes": ["A learned potential took the relaxation's first steps, and DFT finished it. No distortion of lower symmetry was looked for, except any that an order of spins or orbitals brings, so the crystal may be unstable against one.", "The hull is built from a list of measured and predicted phases of these elements, in the same method. Most of those were relaxed by a learned potential and then loosely by DFT, which in a few left the potential's cell as it was.", "In our tests the cohesive energies of 22 transition metals missed by 0.4 eV per atom on average, and a compound carries its elements' errors in proportion.", "The states at the Fermi level are averaged over about 0.1 eV.", "A label such as Ti1 counts that element's sites, in the structure's order.", "The formation energy is relative to ω-Ti (lower in r²SCAN than its usual form), fcc Cu and fcc Ag.", "Our list of phases has no other structure of this formula, so none was compared."], "structure": {"cell": {"a": 3.175, "c": 6.138}, "sites": [["Ti", "1a", 0, 0, 0], ["Ti", "1b", 0.5, 0.5, 0.2706], ["Cu", "1a", 0, 0, 0.4929], ["Ag", "1b", 0.5, 0.5, 0.7349]], "relaxed_in": "r²SCAN", "before_relaxation": {"source": "a calculated one from the Open Quantum Materials Database", "space_group": "P4mm", "cell": {"a": 3.186, "c": 6.16}, "sites": [["Ti", "1a", 0, 0, 0], ["Ti", "1b", 0.5, 0.5, 0.2632], ["Cu", "1a", 0, 0, 0.4861], ["Ag", "1b", 0.5, 0.5, 0.7328]]}}, "values": {"formation_energy_eV_per_atom": -0.069, "energy_above_hull_meV_per_atom": 29, "cohesive_energy_eV_per_atom": 4.1, "band_gap_eV": 0.0, "states_at_fermi_level_per_eV_per_atom": 0.58, "unenhanced_sommerfeld_coefficient_mJ_per_K2_per_mol_of_atoms": 1.36, "density_g_per_cm3": 7.17, "volume_Å3_per_atom": 15.47, "magnetic_order": "none", "dimensions_of_bonding": 3, "is_polar": true, "nearest_neighbours_Å": {"Ti–Cu": 2.63, "Cu–Ag": 2.69, "Ti–Ag": 2.77}, "neighbours": {"Ti1": "4 Ag at 2.77 Å, 8 Ti (4 at 2.79 and 4 at 3.18 Å) and 2 Cu at 3.03 and 3.11 Å", "Ti2": "4 Cu at 2.63 Å, 8 Ti (4 at 2.79 and 4 at 3.18 Å) and 2 Ag at 2.85 and 3.29 Å", "Cu": "6 Ti (4 at 2.63, 1 at 3.03 and 1 at 3.11 Å) and 4 Ag at 2.69 Å", "Ag": "4 Cu at 2.69 Å, 6 Ti (4 at 2.77, 1 at 2.85 and 1 at 3.29 Å) and 4 Ag at 3.18 Å"}, "shortest_distances_of_other_pairs_Å": {"Cu–Cu": 3.18}, "lowest_mixture_of_other_formulas": [{"formula": "TiAg", "space_group": "P4/nmm", "share_of_atoms": 0.5, "formation_energy_eV_per_atom": -0.054, "structure_is_from": "the Materials Project"}, {"formula": "TiCu", "space_group": "P4/nmm", "share_of_atoms": 0.5, "formation_energy_eV_per_atom": -0.143, "structure_is_from": "the Materials Project"}], "energy_above_that_mixture_meV_per_atom": 29}, "notes_on_the_results": {"notes": ["No lower state came from starting with parallel or opposed spins."]}, "run_times": {"relaxation_and_ground_state": ["The learned potential PET-MAD, first guess at the structure, which DFT may not use (4 atoms): 12 s on 4 vCPUs (AMD EPYC).", "r²SCAN single point, 10 runs: from 6 s (4 atoms, 512 k-points, light settings) to 42 s (8 atoms, 256 k-points, spin-polarised, light settings) on 4 vCPUs (AMD EPYC), summing to 2.9 min.", "r²SCAN relaxation (4 atoms, 576 k-points, 6 steps): 14 s on 4 vCPUs (AMD EPYC).", "r²SCAN relaxation (4 atoms, 3,388 k-points, 4 steps): 13 s on 16 vCPUs (AMD EPYC).", "r²SCAN single point with band energies (4 atoms, 720 k-points, bands at 306 k-points): 13 s on 4 vCPUs (AMD EPYC).", "Together these used 18 vCPU-minutes."]}}